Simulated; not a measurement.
{"formula": "PrPd2Si2", "space_group": "I4/mmm", "property": "Bader charges", "method": {"name": "r²SCAN, with Bader's analysis of the density", "program": "our DFT code", "known_error": "In our tests on ten compounds of lanthanides with 4f in the core, our DFT code's charge on the lanthanide was 0.03 to 0.08 e higher than VASP's, and no other element's differed by more."}, "notes": ["A Bader charge is not an oxidation state: in a salt it's usually smaller, and in an alloy it also counts how the atoms share the space.", "Our own script averages the atoms' charges, and gives any maximum of the density on a bond between two like atoms of a non-metal or metalloid to those atoms.", "Electrons between the atoms, as in an electride, count as an atom's unless the density has a maximum there.", "The remaining notes are on the crystal's structure and ground state.", "Pr is calculated as trivalent, with its 4f electrons held in the core, so their moment and levels are left out. Its PAW file is pslibrary's, regenerated with an added f projector that was set by agreement with VASP."], "structure": {"cell": {"a": 4.245, "c": 9.927}, "sites": [["Pr", "2a", 0, 0, 0], ["Pd", "4d", 0, 0.5, 0.25], ["Si", "4e", 0, 0, 0.3793]], "relaxed_in": "r²SCAN", "starting_structure": "a calculated one from the Materials Project"}, "values": {"mean_charges_e": {"Pr": 1.62, "Pd": -0.78, "Si": -0.03}, "mean_basin_volumes_Å3": {"Pr": 19.4, "Pd": 19.0, "Si": 16.1}}, "ground_state": {"method": "r²SCAN", "program": "our DFT code", "energy_above_hull_meV_per_atom": 0, "magnetic_order_without_4f_moments": "none"}, "run_times": {"this_property": ["Our DFT code, r²SCAN single point with Bader charges (5 atoms, 972 k-points): 14 s on 4 vCPUs (AMD EPYC)."]}}